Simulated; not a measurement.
{"formula": "V3Ga", "space_group": "Pm-3n", "property": "sound speeds, the Debye temperature, and rough estimates of the thermal conductivity", "method": {"name": "Christoffel's equation for sound, starting from the crystal as relaxed in optB86b-vdW", "program": "VASP 6.6.1", "run_in": "optB86b-vdW", "by_quantity": ["Debye temperature, longitudinal speed of sound, transverse speed of sound: optB86b-vdW, from the elastic constants"], "in_general": "The elastic constants, from strained cells in the ground state's own method, give the speeds and the Debye temperature. Cahill's model gives the conductivity of a glass, and Slack's formula a rough one for the crystal, with no scattering calculated and the anharmonicity guessed from Poisson's ratio. In our test on 51 measured crystals, with r²SCAN's elastic constants, Slack's was typically off by a factor of 2.6, either way. The ground state's own program gives the stresses. Our own scripts fit the elastic constants to them, and apply the published formulas."}, "values": {"longitudinal_sound_speed_of_a_polycrystal_in_km/s": 5.39, "shear_sound_speed_of_a_polycrystal_in_km/s": 1.53, "Debye_mean_of_the_sound_speeds_in_km/s": 1.74, "highest_sound_speed_in_any_direction_in_km/s": 5.43, "lowest_sound_speed_in_any_direction_in_km/s": 1.46, "acoustic_impedance_of_a_polycrystal_in_MRayl": 37.2, "Debye_temperature_from_the_elastic_constants_in_K": 218, "least_lattice_thermal_conductivity_at_300_K_by_Cahill's_model_in_W/(m_K)": 0.73, "lattice_thermal_conductivity_at_300_K_by_Slack's_formula_in_W/(m_K)": null}, "structure": {"cell": {"a": 4.747}, "sites": [["V", "6c", 0.25, 0, 0.5], ["Ga", "2a", 0, 0, 0]], "relaxed_in": "optB86b-vdW", "starting_structure": "a calculated one from the Materials Project"}, "notes_on_the_results": {"notes": ["Sound, from the elastic constants by VASP's optB86b-vdW: in a polycrystal 5.39 km/s lengthwise and 1.53 in shear, from a bulk modulus of 179 GPa, a shear modulus of 16.1 GPa and a density of 6.91 g/cm³. Its acoustic impedance is 37.2 MRayl.", "The three waves' speeds in km/s are 5.43, 1.46 and 1.46 along a. Over all directions they range from 1.46 to 5.43.", "Debye temperature: 218 K, from a mean speed of 1.74 km/s, which is over the single crystal's directions and weights the slowest waves most.", "Cahill's model gives 0.73 W/(m K) at 300 K for the conductivity that its lattice would have as a glass, which is roughly the least that it could have.", "In optB86b-vdW it is a metal, whose electrons carry and scatter heat, so Slack's estimate is left out."]}, "run_times": {"this_calculation": ["The learned potential PET-OMat, finite-difference Hessian to precondition DFT's relaxation, 2 runs (8 atoms): 8 to 9 s each on 4 vCPUs (Intel Xeon).", "VASP, optB86b-vdW relaxation in a fixed cell for the elastic constants, 2 runs (8 atoms, 14×14×14 k-mesh, 5 steps): 32 to 34 min each on 16 vCPUs (AMD EPYC).", "Together these used 18 vCPU-hours."]}}